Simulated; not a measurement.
{"formula": "CsAgCdBr4", "space_group": "P2_1/m", "property": "refractive index and optical absorption", "method": {"name": "r²SCAN+rVV10 by independent particles, moved to HSE06's gap, without excitons, local fields, phonons or spin–orbit coupling", "program": "dft", "known_error": "In our tests on 54 crystals with direct gaps over 1.2 eV, it missed the refractive index measured below the gap by 3% on average, while Abbe numbers were about a quarter too high, and absorption near the edge was often only half the measured."}, "notes": ["The onsets share the error of HSE06's gap. In our tests on 80 compounds of Cu or Ag, HSE06 missed the measured gap by 0.35 eV on average, and was usually too narrow.", "The remaining notes are on the crystal's structure and ground state.", "r²SCAN+rVV10 puts Cu's and Ag's filled d levels too high, so such a compound's gap is typically 1 to 2 eV too narrow, and can close."], "structure": {"cell": {"a": 6.621, "b": 7.529, "c": 9.681, "beta": 105.66}, "sites": [["Cs", "2e", 0.2406, 0.25, 0.0618], ["Ag", "2e", 0.1387, 0.25, 0.511], ["Cd", "2e", 0.7823, 0.25, 0.6685], ["Br", "2e", 0.4959, 0.25, 0.4309], ["Br", "2e", 0.6684, 0.25, 0.9042], ["Br", "4f", 0.0719, -0.0045, 0.7096]], "relaxed_in": "r²SCAN+rVV10", "starting_structure": "a calculated one from the Alexandria database"}, "values": {"refractive_index_at_long_wavelengths": 1.86, "electronic_permittivity": 3.47, "refractive_index_at_589_nm": 1.91, "refractive_index_at_589_nm_by_polarisation": {"along b": 1.89, "perpendicular to the bc plane": 1.91, "along c": 1.93}, "birefringence_at_long_wavelengths": 0.037, "birefringence_at_589_nm": 0.036, "abbe_number": 26, "onset_of_direct_absorption_at_1_per_μm_eV": 3.88, "onset_above_band_gap_eV": 0.57, "onset_of_direct_absorption_at_10_per_μm_eV": 4.59, "direct_absorption_at_589_nm_per_μm": 0, "efficiency_of_an_ideal_solar_cell_0.5_μm_thick_by_direct_absorption_percent": 0.2}, "ground_state": {"method": "r²SCAN+rVV10", "program": "dft", "energy_above_hull_meV_per_atom": 59, "magnetic_order": "none"}, "notes_on_the_results": {"notes": ["Every transition is moved up by 0.79 eV, which makes the least direct gap 3.34 eV, as in HSE06. The band gap in HSE06 is 3.31 eV, and without phonons nothing is absorbed between the two.", "The transition across r²SCAN+rVV10's least direct gap, at Γ, is forbidden or nearly so: its Kane energy 2|p|²/m is under 0.01 eV. The first transition at that point whose mean Kane energy is 1 eV or more lies 0.49 eV higher.", "Direct absorption that is under 1 per μm, but can still matter in a thick piece, begins at the least direct gap of 3.34 eV.", "Some polarisation reaches 1 per μm at 3.85 eV, and at 4.30 eV all of them do, a spread of 0.45 eV. The first polarisation lies along a and the last nearly perpendicular to the ab plane, 83° apart.", "Up to 10 eV, the mean ε₂, smoothed by 0.1 eV, has peaks of 1.3 at 5.2 eV, 3.7 at 7.0 eV and 5.4 at 8.0 eV."]}, "run_times": {"this_property": ["HSE06 single point with band energies (14 atoms, 24 k-points, bands at 3 k-points): 16 s on 16 vCPUs (AMD EPYC).", "r²SCAN+rVV10 single point with independent-particle optics (14 atoms, 40 k-points, 156 bands, k·p interpolation between the k-points): 2.3 min on 4 vCPUs (Intel Xeon).", "r²SCAN+rVV10 single point with independent-particle optics (14 atoms, 40 k-points, 1 k-point for the optics, 33 empty bands): 74 s on 4 vCPUs (Intel Xeon).", "Together these used 19 vCPU-minutes."]}}